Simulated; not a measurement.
{"formula": "C7H16N2O4", "space_group": "P2_1", "property": "electric field gradients and quadrupole couplings", "method": {"name": "r²SCAN+rVV10", "program": "dft", "known_error": "In our tests on 74 crystals, 83 quadrupole couplings of various elements lay typically 10% from the measured ones, and within 25% four times in five, though small ones can be far off."}, "notes": ["The gradients are for atoms at rest. Vzz is the tensor's principal value of largest size. A coupling is the size of eQVzz/h, for the isotope's tabulated quadrupole moment Q (Stone, IAEA, INDC(NDS)-0833, 2021). A site's number counts its element's sites in the structure's order.", "Our tests had no ²H, and no ¹⁴N in a molecule. Where water or a CH₃, NH₃ or NH₄ group turns, a measured coupling is an average, and can be far smaller.", "The remaining notes are on the crystal's structure and ground state.", "In a crystal of molecules, the gap in r²SCAN+rVV10 was typically 35 to 45% narrower than by G₀W₀ in our tests."], "caution": "Some of these results are doubtful; see the notes after them.", "values": {"sites": {"C1": {"Vzz_1e21_V_per_m2": -0.82, "asymmetry": 0.8}, "C2": {"Vzz_1e21_V_per_m2": 3.57, "asymmetry": 0.2}, "C3": {"Vzz_1e21_V_per_m2": 0.62, "asymmetry": 0.81}, "C4": {"Vzz_1e21_V_per_m2": 3.74, "asymmetry": 0.2}, "C5": {"Vzz_1e21_V_per_m2": 3.95, "asymmetry": 0.3}, "C6": {"Vzz_1e21_V_per_m2": 0.81, "asymmetry": 0.66}, "C7": {"Vzz_1e21_V_per_m2": 3.33, "asymmetry": 0.14}, "H1": {"Vzz_1e21_V_per_m2": 3.07, "asymmetry": 0.04, "isotope": "2H", "quadrupole_coupling_size_MHz": 0.212, "highest_NQR_line_MHz": 0.161}, "H2": {"Vzz_1e21_V_per_m2": 2.69, "asymmetry": 0.05, "isotope": "2H", "quadrupole_coupling_size_MHz": 0.186, "highest_NQR_line_MHz": 0.142}, "H3": {"Vzz_1e21_V_per_m2": 2.73, "asymmetry": 0.05, "isotope": "2H", "quadrupole_coupling_size_MHz": 0.189, "highest_NQR_line_MHz": 0.144}, "H4": {"Vzz_1e21_V_per_m2": 2.07, "asymmetry": 0.04, "isotope": "2H", "quadrupole_coupling_size_MHz": 0.143, "highest_NQR_line_MHz": 0.109}, "H5": {"Vzz_1e21_V_per_m2": 2.08, "asymmetry": 0.03, "isotope": "2H", "quadrupole_coupling_size_MHz": 0.144, "highest_NQR_line_MHz": 0.109}, "H6": {"Vzz_1e21_V_per_m2": 2.67, "asymmetry": 0.05, "isotope": "2H", "quadrupole_coupling_size_MHz": 0.184, "highest_NQR_line_MHz": 0.141}, "H7": {"Vzz_1e21_V_per_m2": 2.7, "asymmetry": 0.03, "isotope": "2H", "quadrupole_coupling_size_MHz": 0.187, "highest_NQR_line_MHz": 0.141}, "H8": {"Vzz_1e21_V_per_m2": 2.72, "asymmetry": 0.07, "isotope": "2H", "quadrupole_coupling_size_MHz": 0.188, "highest_NQR_line_MHz": 0.144}, "H9": {"Vzz_1e21_V_per_m2": 2.72, "asymmetry": 0.05, "isotope": "2H", "quadrupole_coupling_size_MHz": 0.188, "highest_NQR_line_MHz": 0.143}, "H10": {"Vzz_1e21_V_per_m2": 2.4, "asymmetry": 0.07, "isotope": "2H", "quadrupole_coupling_size_MHz": 0.166, "highest_NQR_line_MHz": 0.127}, "H11": {"Vzz_1e21_V_per_m2": 2.66, "asymmetry": 0.05, "isotope": "2H", "quadrupole_coupling_size_MHz": 0.184, "highest_NQR_line_MHz": 0.14}, "H12": {"Vzz_1e21_V_per_m2": 2.24, "asymmetry": 0.07, "isotope": "2H", "quadrupole_coupling_size_MHz": 0.155, "highest_NQR_line_MHz": 0.119}, "H13": {"Vzz_1e21_V_per_m2": 2.69, "asymmetry": 0.07, "isotope": "2H", "quadrupole_coupling_size_MHz": 0.186, "highest_NQR_line_MHz": 0.142}, "H14": {"Vzz_1e21_V_per_m2": 2.69, "asymmetry": 0.03, "isotope": "2H", "quadrupole_coupling_size_MHz": 0.186, "highest_NQR_line_MHz": 0.141}, "H15": {"Vzz_1e21_V_per_m2": 2.73, "asymmetry": 0.03, "isotope": "2H", "quadrupole_coupling_size_MHz": 0.189, "highest_NQR_line_MHz": 0.143}, "H16": {"Vzz_1e21_V_per_m2": 2.42, "asymmetry": 0.05, "isotope": "2H", "quadrupole_coupling_size_MHz": 0.167, "highest_NQR_line_MHz": 0.127}, "O1": {"Vzz_1e21_V_per_m2": -12.6, "asymmetry": 0.35, "isotope": "17O", "quadrupole_coupling_size_MHz": 7.81, "highest_NQR_line_MHz": 2.29}, "O2": {"Vzz_1e21_V_per_m2": -12.7, "asymmetry": 0.53, "isotope": "17O", "quadrupole_coupling_size_MHz": 7.87, "highest_NQR_line_MHz": 2.25}, "O3": {"Vzz_1e21_V_per_m2": -12.2, "asymmetry": 0.53, "isotope": "17O", "quadrupole_coupling_size_MHz": 7.57, "highest_NQR_line_MHz": 2.17}, "O4": {"Vzz_1e21_V_per_m2": -11.8, "asymmetry": 0.58, "isotope": "17O", "quadrupole_coupling_size_MHz": 7.31, "highest_NQR_line_MHz": 2.07}, "N1": {"Vzz_1e21_V_per_m2": 2.57, "asymmetry": 0.57, "Vzz_axis": "towards a neighbouring C", "isotope": "14N", "quadrupole_coupling_size_MHz": 1.27, "highest_NQR_line_MHz": 1.13}, "N2": {"Vzz_1e21_V_per_m2": 2.86, "asymmetry": 0.43, "Vzz_axis": "towards a neighbouring C", "isotope": "14N", "quadrupole_coupling_size_MHz": 1.41, "highest_NQR_line_MHz": 1.21}}}, "structure": {"cell": {"a": 5.367, "b": 7.443, "c": 11.79, "beta": 92.54}, "sites": [["C", "2a", 0.1036, 0, 0.1891], ["C", "2a", 0.1365, 0.7505, 0.725], ["C", "2a", 0.1157, 0.1595, 0.2702], ["C", "2a", 0.3596, 0.2213, 0.9333], ["C", "2a", 0.3397, 0.6709, 0.4319], ["C", "2a", 0.3627, 0.9284, 0.167], ["C", "2a", 0.3678, 0.7708, 0.084], ["H", "2a", -0.0156, 0.9894, 0.657], ["H", "2a", -0.0119, 0.8943, 0.2245], ["H", "2a", 0.0144, 0.0414, 0.1081], ["H", "2a", 0.0434, 0.625, 0.128], ["H", "2a", 0.1111, 0.8547, 0.5608], ["H", "2a", 0.198, 0.8025, 0.8081], ["H", "2a", 0.1786, 0.1152, 0.3555], ["H", "2a", 0.2772, 0.6566, 0.6966], ["H", "2a", 0.2524, 0.2568, 0.2414], ["H", "2a", 0.2965, 0.9764, 0.6502], ["H", "2a", 0.273, 0.808, 0.0036], ["H", "2a", 0.2747, 0.4972, 0.0822], ["H", "2a", 0.3045, 0.5885, 0.2123], ["H", "2a", 0.4588, 0.8869, 0.2469], ["H", "2a", 0.4735, 0.0367, 0.1317], ["H", "2a", 0.5081, 0.2163, 0.5075], ["O", "2a", 0.1288, 0.7402, 0.439], ["O", "2a", 0.245, 0.306, 0.0066], ["O", "2a", 0.267, 0.1025, 0.868], ["O", "2a", 0.3951, 0.5521, 0.3609], ["N", "2a", 0.1304, 0.904, 0.6443], ["N", "2a", 0.2391, 0.6121, 0.1299]], "relaxed_in": "r²SCAN+rVV10", "starting_structure": "a measured one from the Crystallography Open Database"}, "ground_state": {"method": "r²SCAN+rVV10", "program": "dft", "energy_above_hull_meV_per_atom": 88, "magnetic_order": "none"}, "notes_on_the_results": {"notes": ["By Löwdin's projections, N1's p orbital along the axis of Vzz holds 1.26 electrons, and the two across it 1.42 each on average; N2's p orbital along the axis of Vzz holds 1.27 electrons, and the two across it 1.42 each on average. These counts move charge from anions to cations, so they compare only between sites with like neighbours, and to about 0.03 electron. In our tests an imbalance of under 0.2 electron followed the gradient poorly.", "Where the asymmetry is near 1, Vzz's sign and axis say little."]}, "run_times": {"this_property": ["r²SCAN+rVV10 single point with electric field gradients (58 atoms, 105 k-points): 34 s on 16 vCPUs (Intel Xeon).", "r²SCAN+rVV10 single point (58 atoms, 105 k-points): 25 s on 16 vCPUs (AMD EPYC).", "Together these used 16 vCPU-minutes."]}}